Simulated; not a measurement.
{"formula": "LaCoSn2Bi", "space_group": "P4/mmm", "property": "orbital make-up of the electronic states", "method": {"name": "r²SCAN+rVV10, with Löwdin's projections of the states", "program": "our DFT code", "known_error": "In our tests on 61 crystals, our DFT code and VASP agreed within 0.05 eV on a centre and 1 point on a share nine times in ten, but another choice of orbitals often changes a share by 10 to 60% of itself, and typically moves a centre by 0.1 eV, or by 0.3 for an early metal's d and 0.7 for a metal's p."}, "notes": ["Our DFT code projects the states on free atoms' orbitals, made orthogonal by Löwdin's method, and our own script averages over energy, so counts and shares are approximate.", "A shell's centre is the mean energy of the middle 80% of its filled states, over all its element's atoms, and its marks are the means around their 10% and 90% points. Its count includes its share of the bonds, so a formally empty shell has one too.", "Energies are from the Fermi level, and states are counted down to −12 eV, or −17 for La 5d, Sn 5s, Sn 5p, Bi 6s and Bi 6p. A shell may have gaps between its marks, so its centre is a mean and needn't be a level. Weight in a distant band can pull a mark far out, and the centre too.", "Densities of states are of both spins, and are converged to about 5%, except beside narrow peaks and in dips. Those at the Fermi level are averaged over about 0.1 eV, so beside a steep edge they take in its tail.", "The rest of the states lies in shells that aren't named, such as most elements' outer s, or in no orbital, as between the atoms. Most metals' empty p shells aren't projected on, so their neighbours' counts and shares take in part of that weight.", "The d shell of La is wide enough to take in part of the neighbours' states, so its weight in the filled states and at the Fermi level can be too high.", "The f shell of La is empty in the free atom, so its count is mixed in from other states, and its weight in the filled states and at the Fermi level depends much on the projection.", "These states are calculated without spin–orbit coupling, which would split Bi 6p and Sn 5p.", "The remaining notes are on the crystal's structure and ground state.", "r²SCAN puts the magnetic metals Cr, Fe and Co too low in energy beside many of their compounds, so one that has been made can seem unstable, most of all where that element is among its competing phases."], "structure": {"cell": {"a": 4.943, "c": 5.146}, "sites": [["La", "1a", 0, 0, 0], ["Co", "1b", 0, 0, 0.5], ["Sn", "2e", 0, 0.5, 0.5], ["Bi", "1c", 0.5, 0.5, 0]], "relaxed_in": "r²SCAN+rVV10", "starting_structure": "a calculated one from the Alexandria database"}, "values": {"filled_shells": {"La 5d": {"electrons_per_atom": 2.3, "centre_eV": -3.18, "lower_mark_eV": null, "upper_mark_eV": -1.0}, "La 4f": {"electrons_per_atom": 0.3, "centre_eV": -1.77, "lower_mark_eV": -3.7, "upper_mark_eV": -0.6}, "Co 3d": {"electrons_per_atom": 8.0, "centre_eV": -2.28, "lower_mark_eV": -3.5, "upper_mark_eV": -1.3}, "Sn 5s": {"electrons_per_atom": 1.5, "centre_eV": -7.73, "lower_mark_eV": -9.3, "upper_mark_eV": -3.6}, "Sn 5p": {"electrons_per_atom": 2.4, "centre_eV": -3.3, "lower_mark_eV": null, "upper_mark_eV": -1.2}, "Bi 6s": {"electrons_per_atom": 1.7, "centre_eV": -10.87, "lower_mark_eV": -11.5, "upper_mark_eV": -7.1}, "Bi 6p": {"electrons_per_atom": 3.4, "centre_eV": -2.27, "lower_mark_eV": -5.1, "upper_mark_eV": -1.0}}, "states_at_the_fermi_level_per_eV_per_atom": 0.58, "mean_states_per_eV_per_atom_in_ranges_from_the_fermi_level": {"−1.5 to 0 eV": 0.55, "−0.3 to 0 eV": 0.4, "0 to 0.3 eV": 0.64, "0 to 1.5 eV": 0.56}, "shares_at_the_fermi_level_percent": {"Sn 5p": 39, "Co 3d": 26, "La 5d": 13, "Bi 6p": 8, "Sn 5s": 5, "La 4f": 2, "Bi 6s": 2, "the rest": 5}, "states_at_the_fermi_level_per_eV_per_atom_of_its_element": {"La 5d": 0.37, "La 4f": 0.071, "Co 3d": 0.75, "Sn 5s": 0.066, "Sn 5p": 0.57, "Bi 6s": 0.061, "Bi 6p": 0.22}}, "ground_state": {"method": "r²SCAN+rVV10", "program": "our DFT code", "energy_above_hull_meV_per_atom": 113, "magnetic_order": "none"}, "notes_on_the_results": {"notes": ["Part of La 5d lies far down, among the s bands, which pull its lower mark down to −8.1 eV, so that isn't given as a value.", "Part of Sn 5p lies far down, among the s bands, which pull its lower mark down to −6.7 eV, so that isn't given as a value.", "Within 1.5 eV of the Fermi level the density of states, per eV and atom and averaged over about 0.1 eV, is highest (1.47) at −1.45 eV. It stays above half of that from −2.12 to −1.12 eV, which reaches beyond those 1.5 eV. Within 1.5 eV of the Fermi level it is lowest (0.16) at −0.70 eV."]}, "run_times": {"this_property": ["Our DFT code, r²SCAN+rVV10 single point with density of states (5 atoms, 7×7×7 k-mesh, 13×13×13 k-mesh for the density of states): 38 s on 4 vCPUs (AMD EPYC)."]}}